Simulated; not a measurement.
{"formula": "RbLiN2H4S2O6", "space_group": "P-1", "property": "effective masses", "method": {"name": "r²SCAN without spin–orbit coupling or phonons, as the bare bands' conductivity masses, averaged over each edge's carriers at 300 K", "program": "The DFT code and BoltzTraP2 26.3.1", "known_error": "We have no test on bands as narrow as its holes', whose masses depend strongly on the functional, and whose real carriers often hop as small polarons, while in our tests the electrons' masses of 12 semiconductors were 8% off HSE06's."}, "notes": ["A carrier's mass is the harmonic mean over directions.", "The distance to the next band is the least at one k-point, among the states within 0.1 eV of the edge.", "A density-of-states mass gives the effective density of states at 300 K, and can lie under the conductivity mass where a band isn't parabolic.", "Values are capped at 50 mₑ. A heavier mass is only rough, and the interpolation's noise can make it far too light.", "Coordinates of k are in the reciprocal axes of the conventional cell.", "The remaining notes are on the crystal's structure and ground state.", "The gap in r²SCAN is typically 20 to 30% too narrow, by our tests."], "structure": {"cell": {"a": 7.811, "b": 9.785, "c": 10.816, "alpha": 108.94, "beta": 92.8, "gamma": 98.53}, "sites": [["Rb", "2i", 0.2204, 0.4049, 0.3417], ["Rb", "2i", 0.236, 0.396, 0.8562], ["Li", "2i", 0.1072, 0.7738, 0.9492], ["Li", "2i", 0.1196, 0.7896, 0.4579], ["N", "2i", 0.1607, 0.0686, 0.8427], ["N", "2i", 0.3829, 0.8397, 0.2226], ["N", "2i", 0.3936, 0.8287, 0.733], ["N", "2i", 0.4415, 0.2148, 0.5394], ["H", "2i", 0.0308, 0.0272, 0.827], ["H", "2i", 0.2274, -0.005, 0.7833], ["H", "2i", 0.3095, 0.921, 0.2505], ["H", "2i", 0.4519, 0.851, 0.1473], ["H", "2i", 0.4375, 0.324, 0.5752], ["H", "2i", 0.4683, 0.8439, 0.662], ["H", "2i", 0.4676, 0.8391, 0.8174], ["H", "2i", 0.5026, 0.817, 0.389], ["S", "2i", 0.2347, 0.1067, 0.998], ["S", "2i", 0.2405, 0.1214, 0.4921], ["S", "2i", 0.2581, 0.6768, 0.1735], ["S", "2i", 0.2705, 0.6651, 0.6754], ["O", "2i", 0.1242, 0.2123, 0.5697], ["O", "2i", 0.1371, 0.2182, 0.0717], ["O", "2i", 0.1359, 0.6605, 0.0599], ["O", "2i", 0.1636, 0.6722, 0.286], ["O", "2i", 0.1599, 0.6682, 0.5635], ["O", "2i", 0.17, 0.6543, 0.7837], ["O", "2i", 0.2089, 0.1009, 0.3522], ["O", "2i", 0.2041, 0.9754, 0.0365], ["O", "2i", 0.245, 0.9853, 0.5186], ["O", "2i", 0.3768, 0.5721, 0.1414], ["O", "2i", 0.3772, 0.5503, 0.6359], ["O", "2i", 0.4195, 0.164, 0.0058]], "relaxed_in": "r²SCAN", "starting_structure": "a measured one from the Crystallography Open Database"}, "values": {"electron_mass_mₑ": 0.55, "electron_masses_by_direction_mₑ": {"at 9° from [111]": 0.53, "at 10° from [1−10]": 0.55, "at 4° from [10−1]": 0.57}, "electron_density_of_states_mass_mₑ": 0.55, "effective_density_of_conduction_states_at_300_K_per_cm3": 1e+19, "conduction_bottom_at": "Γ", "distance_to_the_next_conduction_band_eV": 1.3, "hole_mass_mₑ": 27, "hole_masses_by_direction_mₑ": {"at 23° from [101]": 16, "at 14° from [11−1]": 27, "at 19° from the normal to the ac plane": "over 50"}, "hole_density_of_states_mass_mₑ": 12, "effective_density_of_valence_states_at_300_K_per_cm3": 1e+21, "valence_top_at": "zone-boundary point k = (0, 0.5, −0.5)", "distance_to_the_next_valence_band_eV": 0.0}, "ground_state": {"method": "r²SCAN", "program": "dft", "energy_above_hull_meV_per_atom": 74, "magnetic_order": "none"}, "notes_on_the_results": {"notes": ["Holes, whose edge lies at the zone-boundary point k = (0, 0.5, −0.5): 16.1 mₑ at 23° from [101], 27.4 at 14° from [11−1] and 81 at 19° from the normal to the ac plane, with a harmonic mean of 27.0. Their density-of-states mass, with all bands and valleys, is 11.8 mₑ. At the edge's own wavevector, the next band lies 0.11 eV lower. Among the states within 0.1 eV of the edge, that vertical distance falls to zero."]}, "run_times": {"this_property": ["r²SCAN single point with band energies, 5 runs (64 atoms, 12 k-points): from 28 s (bands at 42 k-points) to 2.5 min (bands at 320 k-points) on 16 vCPUs (AMD EPYC), summing to 7.8 min.", "BoltzTraP2, band interpolation and Boltzmann transport (64 atoms, 15 bands, 451 irreducible k-points): 8 s on 4 vCPUs (AMD EPYC).", "Together these used 2.1 vCPU-hours."]}}